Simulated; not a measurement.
{"formula": "ZnGa2S4", "space_group": "P-42m", "property": "Seebeck coefficient against doping and temperature", "of": {"carriers": "holes"}, "method": {"name": "Boltzmann equation at a constant relaxation time, on HSE06's bands with spin–orbit coupling, as our own script fitted them to its levels and r²SCAN's", "program": "The DFT code and BoltzTraP2 26.3.1", "known_error": "In our only tests with gaps over 1 eV in r²SCAN, on three oxides and TiCoSb, whose gaps reach 2.2 eV, it fell short of all 14 measured coefficients, typically by a third."}, "notes": ["BoltzTraP2 interpolated the bands from 208 k-points that symmetry leaves distinct, and misses further points near the edges by about 1 meV.", "Each mass is that of one parabolic band with as many holes and the same conductivity or Seebeck coefficient.", "The values without an axis are for grains of all orientations side by side.", "While one sign of carrier conducts, the coefficient depends on how the relaxation time changes with energy, and not on its length. The second set of values has scattering in proportion to the density of states, which in doped crystals missed measurements by more, nearly always falling short, and sometimes had the wrong sign.", "Doping only moves the Fermi level in the static crystal's bands, which is crude at 10²¹ per cm³. Phonon drag and polarons are left out, and whether the crystal can be so doped or so heated isn't calculated.", "The remaining notes are on the crystal's structure and ground state.", "A real form can lie above another if it is made at high pressure or temperature. DFT can also misrank two forms, as r²SCAN puts rutile above anatase, and hcp Co above bcc.", "The gap in r²SCAN is typically 20 to 30% too narrow, by our tests."], "caution": "The crystal's structure or ground state is in some doubt; see the notes after the results.", "structure": {"cell": {"a": 5.191, "c": 5.387}, "sites": [["Zn", "1a", 0, 0, 0], ["Ga", "2f", 0.5, 0, 0.5], ["S", "4n", 0.2621, 0.2621, 0.2453]], "relaxed_in": "r²SCAN", "starting_structure": "a calculated one from the Materials Project"}, "values": {"net_doping_per_cm3": [1e+18, 1e+19, 1e+20, 1e+21], "seebeck_coefficient_microvolt_per_K": {"300 K": [618, 421, 232, 94], "600 K": [732, 534, 339, 166], "900 K": [792, 593, 396, 209]}, "seebeck_coefficient_with_scattering_by_density_of_states_microvolt_per_K": {"300 K": [508, 315, 154, 39], "600 K": [640, 442, 251, 95], "900 K": [711, 513, 318, 143]}, "seebeck_coefficient_by_axis_microvolt_per_K": {"a": {"300 K": [619, 422, 233, 95], "600 K": [734, 536, 341, 169], "900 K": [794, 595, 398, 210]}, "c": {"300 K": [615, 418, 229, 91], "600 K": [725, 527, 332, 158], "900 K": [785, 587, 390, 203]}}, "conductivity_over_relaxation_time_1e18_per_ohm_m_s": {"300 K": [0.031, 0.31, 3.0, 27], "600 K": [0.027, 0.27, 2.7, 25], "900 K": [0.024, 0.24, 2.4, 23]}, "conductivity_over_relaxation_time_by_axis_1e18_per_ohm_m_s": {"a": {"300 K": [0.034, 0.34, 3.4, 30], "600 K": [0.031, 0.31, 3.1, 29], "900 K": [0.028, 0.28, 2.8, 26]}, "c": {"300 K": [0.023, 0.23, 2.3, 20], "600 K": [0.02, 0.2, 2.0, 18], "900 K": [0.017, 0.17, 1.7, 16]}}, "fermi_level_below_the_valence_band_top_eV": {"300 K": [-0.11, -0.04, 0.02, 0.13], "600 K": [-0.29, -0.17, -0.05, 0.11], "900 K": [-0.5, -0.32, -0.14, 0.06]}, "conductivity_mass_in_electron_masses": {"300 K": [0.92, 0.92, 0.94, 1.1], "600 K": [1.0, 1.0, 1.0, 1.1], "900 K": [1.2, 1.2, 1.2, 1.2]}, "seebeck_mass_in_electron_masses": {"300 K": [2.6, 2.6, 2.7, 3.4], "600 K": [3.2, 3.2, 3.2, 3.6], "900 K": [3.4, 3.4, 3.4, 3.4]}, "highest_power_factor_over_relaxation_time_1e10_W_per_m_K2_s": {"300 K": 24, "600 K": 69, "900 K": 99}, "doping_at_that_power_factor_per_cm3": {"300 K": 1e+21, "600 K": 1e+21, "900 K": 1e+21}, "seebeck_coefficient_at_that_power_factor_microvolt_per_K": {"300 K": 94, "600 K": 166, "900 K": 209}, "with_a_coefficient_of_at_least_100_microvolt_per_K": {"highest_power_factor_over_relaxation_time_1e10_W_per_m_K2_s": {"300 K": 23}, "doping_at_that_power_factor_per_cm3": {"300 K": 8e+20}, "seebeck_coefficient_at_that_power_factor_microvolt_per_K": {"300 K": 101}}, "gap_of_these_bands_eV": 3.15}, "ground_state": {"method": "r²SCAN", "program": "dft", "energy_above_hull_meV_per_atom": 9, "magnetic_order": "none"}, "notes_on_the_results": {"notes": ["The bands are r²SCAN's, corrected by a fit to HSE06's own levels at 58 k-points. Near the edges the fit misses a point that is left out of it by about 2 meV, on average.", "The bands have a gap of 3.15 eV, against a gap of 2.52 eV in r²SCAN with spin–orbit coupling.", "Within 0.3 eV of their top, the valence bands have maxima at Γ (one valley), at Γ (one valley, 0.04 eV lower), at Γ (one valley, 0.18 eV lower) and at A (one valley, 0.23 eV lower). Valleys with a barrier of under 15 meV between them count as one.", "The highest power factor is sought among the dopings of 10¹⁷ to 10²¹ per cm³ that give the coefficient the carriers' own sign, and leave the Fermi level within 0.5 eV of the gap. At 300, 600 and 900 K it is still rising at one of those limits. At 300 K its coefficient is under 100 μV/K in size, so the carriers' own conduction of heat would leave a poor thermoelectric.", "The remaining notes are on the crystal's structure and ground state.", "The crystal lies 9 meV per atom above another structure of this formula, one from the Materials Project in space group I-4."]}, "run_times": {"this_property": ["r²SCAN+SOC single point with band energies, 3 runs (7 atoms, 54 k-points): from 8 s (bands at 36 k-points) to 15 s (bands at 130 k-points) on 16 vCPUs (AMD EPYC), summing to 37 s.", "r²SCAN+SOC single point with band energies, 3 runs (7 atoms, 54 k-points): from 11 s (bands at 4 k-points) to 15 s (bands at 14 k-points) on 4 vCPUs (AMD EPYC), summing to 40 s.", "Gaussian-process model of a hybrid's correction to the bands, 3 runs: 1 to 2 s each on 4 vCPUs (AMD EPYC), summing to 5 s.", "HSE06+SOC single point with band energies, 2 runs (7 atoms, 32 k-points, light settings): 84 s (bands at 20 k-points) and 86 s (bands at 28 k-points) on 16 vCPUs (AMD EPYC).", "BoltzTraP2, band interpolation and Boltzmann transport (7 atoms, 18 bands, 208 irreducible k-points): 5 s on 4 vCPUs (AMD EPYC).", "BoltzTraP2, band interpolation and search for valleys (7 atoms, 18 bands, 208 irreducible k-points): 2 s on 4 vCPUs (AMD EPYC).", "Together these used 59 vCPU-minutes."]}}